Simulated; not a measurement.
{"formula": "Sr3Sb", "space_group": "Pnma", "property": "relaxed structure and formation energy", "method": {"name": "r²SCAN+rVV10", "program": "dft", "known_error": "On compounds with a large volume per atom in our tests, it missed measured formation enthalpies by 0.06 eV per atom and volumes by 1.7% on average. Its competing phases and elements may have used any of our builds. Put on one zero, their energies agreed within 0.13 meV per atom in nine of ten, but about one magnetic run in fifty ended in another state."}, "notes": ["A learned potential took the relaxation's first steps, and DFT finished it. No distortion of lower symmetry was looked for, except any that an order of spins or orbitals brings, so the crystal may be unstable against one.", "The values with spin–orbit coupling rest on a further run, with no atom moved and the spins started along c. All the others leave it out.", "The hull is built from a list of measured and predicted phases of these elements, in the same method. Most of those were relaxed by a learned potential and then loosely by DFT, which in a few left the potential's cell as it was.", "The states at the Fermi level are averaged over about 0.1 eV.", "A label such as Sr1 counts that element's sites, in the structure's order.", "The formation energy is relative to fcc Sr (ferromagnetic in r²SCAN+rVV10, unlike the real metal; the moments lower that metal by about 8 meV per Sr atom) and rhombohedral Sb.", "Our list of phases has no other structure of this formula, so none was compared."], "caution": "Some of these results are doubtful; see the notes after them.", "values": {"formation_energy_eV_per_atom": -0.741, "energy_above_hull_meV_per_atom": 75, "cohesive_energy_eV_per_atom": 2.9, "band_gap_eV": 0.0, "states_at_fermi_level_per_eV_per_atom": 0.33, "unenhanced_sommerfeld_coefficient_mJ_per_K2_per_mol_of_atoms": 0.77, "density_g_per_cm3": 3.73, "volume_Å3_per_atom": 42.83, "magnetic_order": "ferromagnetic", "kind_of_order_is_decided_in_this_method": false, "net_moment_μB_per_formula_unit": 1.0, "formation_energy_with_spin_orbit_eV_per_atom": -0.741, "band_gap_with_spin_orbit_eV": 0.0, "states_at_fermi_level_with_spin_orbit_per_eV_per_atom": 0.33, "dimensions_of_bonding": 3, "is_polar": false, "nearest_neighbours_Å": {"Sr–Sb": 3.34}, "neighbours": {"Sr1": "2 Sb at 3.34 and 3.41 Å (141° apart) and 8 Sr at 4.08 to 4.32 Å", "Sr2": "3 Sb (1 at 3.35, 1 at 3.36 and 1 at 3.79 Å, the nearest two 97° apart) and 8 Sr at 4.01 to 4.32 Å", "Sb": "8 Sr at 3.34 to 3.79 Å [1 more Sr at 4.38 Å]"}, "lowest_mixture_of_other_formulas": [{"formula": "Sr5Sb3", "space_group": "P6_3/mcm", "share_of_atoms": 0.667, "formation_energy_eV_per_atom": -1.224, "structure_is_from": "the Materials Project"}, {"formula": "Sr", "share_of_atoms": 0.333}], "energy_above_that_mixture_meV_per_atom": 75}, "structure": {"cell": {"a": 8.596, "b": 10.896, "c": 7.316}, "sites": [["Sr", "4c", 0.0332, 0.25, 0.141], ["Sr", "8d", 0.1738, 0.0593, 0.6595], ["Sb", "4c", 0.378, 0.25, 0.9296]], "relaxed_in": "r²SCAN+rVV10", "before_relaxation": {"source": "a calculated one from the Alexandria database", "space_group": "Pnma", "cell": {"a": 8.75, "b": 10.685, "c": 7.399}, "sites": [["Sr", "4c", 0.0325, 0.25, 0.1291], ["Sr", "8d", 0.179, 0.0584, 0.6623], ["Sb", "4c", 0.3832, 0.25, 0.9406]]}}, "notes_on_the_results": {"notes": ["A rougher run with slight opposed spins ended close enough in energy to parallel spins that those may not be the lowest, so the kind of order isn't decided.", "DFT often gives a metal weak moments that the real one lacks, so this one's may not be real."]}, "run_times": {"relaxation_and_ground_state": ["The learned potential PET-MAD, first guess at the structure, which DFT may not use (16 atoms): 13 s on 4 vCPUs (AMD EPYC).", "r²SCAN+rVV10 single point, 10 runs (16 atoms): from 10 s (3×3×3 k-mesh, spin-polarised) to 44 s (60 k-points, spin-polarised, light settings) on 16 vCPUs, summing to 4.0 min.", "r²SCAN+rVV10 relaxation, 4 runs (16 atoms): from 17 s (72 k-points, 6 steps) to 43 s (72 k-points, spin-polarised, 6 steps) on 16 vCPUs, summing to 1.9 min.", "r²SCAN+rVV10 single point with band energies, 2 runs (16 atoms, 144 k-points, spin-polarised): 26 s (bands at 4 k-points) and 44 s (bands at 89 k-points) on 16 vCPUs (AMD EPYC).", "r²SCAN+rVV10 single point with density of states (16 atoms, 36 k-points, 288-point k-mesh for the density of states, spin-polarised): 25 s on 16 vCPUs (AMD EPYC).", "r²SCAN+rVV10+SOC single point with density of states (16 atoms, 36 k-points, 288-point k-mesh for the density of states): 1.8 min on 16 vCPUs (AMD EPYC).", "Together these used 2.5 vCPU-hours."]}}